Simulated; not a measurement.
{"property": "capture of carriers at a defect's level", "host": "monoclinic HfO₂", "formula": "HfO2", "space_group": "P2_1/c", "defect": "Ti on a site of Hf next to Zr on a site of Hf", "symbol": "Ti_Hf–Zr_Hf", "level": "(0/-1)", "series": ["Capture at the levels of Ti_Hf–Zr_Hf in monoclinic HfO₂", "Capture at the (0/-1) level of Ti_Hf in monoclinic HfO₂, alone and with a neighbouring defect", "Capture at the (0/-1) level of Zr_Hf in monoclinic HfO₂, alone and with a neighbouring defect"], "method": "Every value is calculated by DFT, and not measured, in our plane-wave PAW DFT code. Each is under its method's name: the screened hybrid HSE06; DD-r²SCAN, which is r²SCAN with a share of 1/ε∞ = 0.22 of unscreened exact exchange; the middle-range hybrid HISS; or plain r²SCAN, whose gap is too narrow. The cell has 144 sites, on r²SCAN's lattice, with one mean-value k-point and smooth cutoffs centred on 510 eV (HSE06 and HISS) and 540 eV (DD-r²SCAN and r²SCAN). Each charge's start came from a search of many sites, shapes and spins in r²SCAN and HSE06, on an earlier build. HSE06 relaxed those starts. To find two states that a downhill path joins, one charge's structure is then given the other charge and relaxed. Each method relaxed both states at those spins, and followed each along the line through the minima, with closed shells kept unpolarised. Lower electronic states were searched for at both minima's structures, and not at the other points. The points take a looser SCF tolerance than the default, which moved a test's energy by under 0.2 meV. Where the carrier leaves its orbital on the defect, the difference of the two curves is extended as a straight line. Levels have Kumagai and Oba's correction (Phys. Rev. B 89, 195205), and count from that method's own band edges. The ions beyond the cell are added, as a second vibration that a point charge displaces, to the relaxation energies, Huang–Rhys factors, light, barriers and cross-sections. Cross-sections follow Alkauskas, Yan and Van de Walle (Phys. Rev. B 90, 075202), on each method's anharmonic curves. All take HSE06's electron–phonon coupling with the bands within 26 meV of the edge, uncorrected for the cell's charge, and a point charge's Sommerfeld factor at HSE06's harmonic mean mass. That analysis is by our own code. There is no spin–orbit coupling, dispersion term, vibrational entropy or narrowing of the gap by vibrations.", "lab_check": {"result": "This kind missed most of the marks that were set before it was compared with measurements. Only its levels passed. The figures are HSE06's, mostly for Si, Ge and GaN, and no gate oxide or silicon nitride was checked.", "levels": "Passed in HSE06 and DD-r²SCAN, and missed in the other two. 55 of 57 were found, and missed by 0.13 eV on average (10% of the gap), and by up to 0.67. DD-r²SCAN's missed by 0.13, HISS's by 0.18 and r²SCAN's by 0.28. Differences within a host missed by 0.14 eV, which is 90% of their mean size, though those over 0.2 eV had the right sign in 93% of pairs. The only three in oxides (Ga₂O₃ and ZnO) were all about 0.4 eV too shallow (34 to 71% of their depth). HSE06's gaps of GaN and AlN are 8% too narrow, and the other hybrids' 5 to 16% too wide. Oxides' gaps may be further off.", "relaxation_energies": "Missed. 20 were too large by 0.17 eV on average (53% of the measured mean), as an offset and not a factor, and the other hybrids' were larger still. In GaN about 0.07 eV of that comes from how the measured ones are defined. Changes within a host were good to 28%, and those over 0.1 eV had the right sign in 96% of pairs. Ten phonon energies were 37% too low, largely as they leave out the ions beyond the cell.", "light": "Missed. All 16 energies were too low, by 0.45 eV on average (17%; DD-r²SCAN's missed by 12% and HISS's by 11%) and by up to 1.3 in ZnO, though changes over 0.2 eV within a host all had the right sign. Ten widths in GaN were within 11% on average, but their order was unreliable.", "cross_sections": "Missed badly. 30 of 44 got a value. The 16 that release under three times their relaxation energy were off by a median factor of 10, and by up to 10⁵. The other 14 were off by a median factor of about 6,000, and by up to 10¹⁰ or more, nearly all too low, as were all 7 at attractive centres.", "barriers": "Missed. The cross-sections' own had a value for only 11, which missed by 0.02 eV on average, or as much as their size. Of the 16 classical barriers on the curves, 8 were under 0.1 eV, and the rest were 0.12 to 2.3 eV. So a high barrier or a small cross-section here doesn't show that the real capture is slow."}, "known_error": "A random sample, of 69 levels of 25 defects, was repeated in HSE06 in a cell about twice as large, at one k-point. In gaps over 2 eV the levels moved by 0.3% of the gap on average, the relaxation energies by 1.5% of their mean and the barriers by 5% of theirs. In narrower gaps those were 1.3%, 7% and 27%, the last mostly in a few cases. Cross-sections typically moved under twofold, but at worst by over 10⁵ (in Ge). By the later, fuller set of those repeats, about one in nine distances between the minima, and one in seven Huang–Rhys factors, moved by 10% or more. Searching 26 crossings in all coordinates changed their barriers by about 20% of their mean, and lowered 5 by over 0.1 eV. In a small cell, VASP's HSE06 repeated 172 sums of the two relaxation energies to 0.3% of their mean in the wider gaps, and to 0.5% in the narrower. In one more it ended in another electronic state, and was 55% higher. A barrier that rests on an extended curve is rough. Searching 61 defects again, with three times the random moves, found a lower state at 7 of their 183 stable charges (4%).", "definitions": "Q is the mass-weighted distance along the straight line from the higher charge's minimum (x = 0) to the lower's (x = 1). A charge's relaxation energy is its energy at the other's structure above its own minimum. Its phonon energy is from the cell's curvature along Q about that minimum, and its Huang–Rhys factor counts the phonons in its relaxation. A barrier on the curves is the least classical energy at which the two states meet, with the carrier at its band's edge. Tunnelling or a crossing off the line can make a real activation energy far lower, and a repulsive centre's field adds to it. Marcus's is (released − λ)²/4λ, for the mean relaxation energy λ, where the two are within twofold. A capture is inverted if it releases more than the final charge's relaxation energy. Light's energies are vertical ones, between the level and that band's edge. They're given where they lie in the gap and both charges keep the carrier on the defect, and don't show that it glows. A width is at half height, for a Gaussian. It takes one vibration along the line for all those in the cell, and so is narrower than they would give wherever soft and stiff ones both take part. A cross-section is for direct capture by many phonons alone, into one final structure, and is the coefficient over √(3kT/m), with the density-of-states mass. It leaves out capture through excited or hydrogen-like states, other vibrations, Auger capture and light, so a real one can be far larger. The carrier is taken to be in its band, though many oxides trap holes by themselves. A host's atom between the sites, with an empty site beside it, has sometimes just swung aside by about 1 Å, with its bonds whole. A small v is a vacancy.", "notes_with_values_in_HSE06_unless_they_name_another_method": ["In this host HSE06 traps a hole with no defect, about 0.11 eV from its band's edge. So a defect binds one only by as much as its level is deeper than that."], "band_gap_eV": {"HSE06": 5.72, "DD-r²SCAN": 6.58, "HISS": 6.58, "r²SCAN": 4.59}, "level_above_valence_band_eV": {"HSE06": 3.72, "DD-r²SCAN": 4.03, "HISS": 3.89, "r²SCAN": 3.29}, "distance_between_the_minima_u½Å": {"HSE06": 1.54, "DD-r²SCAN": 1.57, "HISS": 1.56, "r²SCAN": 1.47}, "longest_move_of_an_atom_Å": {"HSE06": 0.13, "DD-r²SCAN": 0.13, "HISS": 0.13, "r²SCAN": 0.13}, "part_of_each_relaxation_energy_from_ions_beyond_the_cell_eV": 0.28, "states": [{"charge": 0, "net_spin_μB": 0, "structure_in_HSE06": "One Ti lies on a 7-fold site of Hf, with 7 O at 1.86 to 2.32 Å. One Zr lies on a 7-fold site of Hf, with 7 O at 2.03 to 2.26 Å. Those two atoms are 3.81 Å apart.", "relaxation_energy_eV": {"HSE06": 1.02, "DD-r²SCAN": 1.06, "HISS": 1.11, "r²SCAN": 0.9}, "phonon_energy_meV": {"HSE06": 53, "DD-r²SCAN": 54, "HISS": 56, "r²SCAN": 51}, "Huang_Rhys_factor": {"HSE06": 17.0, "DD-r²SCAN": 18.0, "HISS": 18.0, "r²SCAN": 16.0}}, {"charge": -1, "net_spin_μB": 1, "structure_in_HSE06": "One Ti lies on a 7-fold site of Hf, with 7 O at 2.02 to 2.32 Å. One Zr lies on a 7-fold site of Hf, with 7 O at 2.03 to 2.29 Å. Those two atoms are 3.85 Å apart.", "relaxation_energy_eV": {"HSE06": 1.05, "DD-r²SCAN": 1.09, "HISS": 1.16, "r²SCAN": 0.9}, "phonon_energy_meV": {"HSE06": 51, "DD-r²SCAN": 51, "HISS": 53, "r²SCAN": 49}, "Huang_Rhys_factor": {"HSE06": 18.0, "DD-r²SCAN": 19.0, "HISS": 20.0, "r²SCAN": 16.0}}], "electron_capture": {"reaction": "Ti_Hf–Zr_Hf(0) + e⁻ → Ti_Hf–Zr_Hf(-1)", "centre": "neutral", "energy_released_eV": {"HSE06": 2.0, "DD-r²SCAN": 2.55, "HISS": 2.68, "r²SCAN": 1.29}, "barrier_rests_on_an_extended_curve_in": "r²SCAN", "barrier_on_the_curves_eV": {"r²SCAN": 0.05}, "Marcus's_barrier_eV": {"HSE06": 0.23, "DD-r²SCAN": 0.51, "HISS": 0.53, "r²SCAN": 0.04}, "emitted_light_eV": {"HSE06": 0.95, "DD-r²SCAN": 1.46, "HISS": 1.52, "r²SCAN": 0.39}, "its_width_at_0_K_eV": {"HSE06": 0.6, "DD-r²SCAN": 0.61, "HISS": 0.64}, "absorbed_light_that_frees_the_carrier_eV": {"HSE06": 3.01, "DD-r²SCAN": 3.61, "HISS": 3.8, "r²SCAN": 2.2}, "doubts_on_the_cross_section": "With the coupling at Ti_Hf–Zr_Hf(0) instead, HSE06 gives 3e-17 cm².", "direct_multiphonon_cross_section_at_300_K_cm²": {"HSE06": 6.1e-16, "DD-r²SCAN": 4.1e-18, "HISS": 3.9e-18, "r²SCAN": 1.9e-14}, "its_range_among_the_hybrids_in_decades": 2.2, "in_HSE06": {"coupling_eV_per_u½Å": 0.092, "coupling_taken_at": "Ti_Hf–Zr_Hf(-1)", "Sommerfeld_factor_at_300_K": 1.0, "coefficient_at_300_K_cm³_per_s": 5.7e-09, "cross_section_cm²": {"150 K": 4.9e-16, "450 K": 1e-15}, "its_activation_energy_near_300_K_eV": 0.02}}, "hole_capture": {"reaction": "Ti_Hf–Zr_Hf(-1) + h⁺ → Ti_Hf–Zr_Hf(0)", "centre": "attractive", "energy_released_eV": {"HSE06": 3.72, "DD-r²SCAN": 4.03, "HISS": 3.89, "r²SCAN": 3.29}, "barrier_on_the_curves_eV": {"DD-r²SCAN": "over 2.5"}, "Marcus's_barrier_eV": {"HSE06": 1.75, "DD-r²SCAN": 2.04, "HISS": 1.67, "r²SCAN": 1.59}, "emitted_light_eV": {"HSE06": 2.71, "DD-r²SCAN": 2.98, "HISS": 2.78, "r²SCAN": 2.39}, "its_width_at_0_K_eV": {"HSE06": 0.57, "DD-r²SCAN": 0.57, "HISS": 0.6, "r²SCAN": 0.54}, "absorbed_light_that_frees_the_carrier_eV": {"HSE06": 4.77, "DD-r²SCAN": 5.12, "HISS": 5.05, "r²SCAN": 4.19}, "doubts_on_the_cross_section": "In HSE06 the capture releases over three times its relaxation energy, where one vibration gives far too little, and other routes usually take over. An attractive centre often captures much faster through its hydrogen-like states.", "direct_multiphonon_cross_section_at_300_K_cm²": {"HSE06": "under 1e-24", "DD-r²SCAN": "under 1e-24", "HISS": "under 1e-24", "r²SCAN": "under 1e-24"}, "in_HSE06": {"coupling_eV_per_u½Å": 0.0096, "coupling_taken_at": "Ti_Hf–Zr_Hf(0)", "Sommerfeld_factor_at_300_K": 15.0}}, "agreement_between_methods": {"the_level_lies": {"in the gap's upper half": "HSE06, DD-r²SCAN, HISS and r²SCAN"}, "the_lower_barrier_on_the_curves_is": {"the electron's": "HSE06, DD-r²SCAN, HISS and r²SCAN"}, "the_electron's_capture_is": {"inverted": "HSE06, DD-r²SCAN, HISS and r²SCAN"}, "the_hole's_capture_is": {"inverted": "HSE06, DD-r²SCAN, HISS and r²SCAN"}, "range_of_λ_among_the_hybrids_as_percent_of_its_mean": 10}, "atoms_in_HSE06": {"orbital_that_takes_the_carrier": "By Löwdin's projections at x = 0.5 and one k-point, which can make like atoms differ, it has 85% on Ti1 (mostly d), and 0% on the half of the atoms that is furthest from the defect.", "bonds_and_near_distances_that_change_most_Å_from_0_to_-1": ["O1–Ti1 1.861 → 2.022", "O2–Ti1 1.903 → 2.040", "O1–Zr1 2.132 → 2.027", "Hf2–O2 2.093 → 2.006", "O5–Hf3 2.292 → 2.211", "Hf1–O1 2.180 → 2.100"], "columns": "atom | place at x = 0, in Å from the defect's middle | move to x = 1, in Å | moments at x = 0 and 1, in μB | Bader charges likewise", "nearest_atoms": ["Ti1 | 1.40 -1.27 -0.22 | 0.07 -0.03 -0.03 | 0.00 0.87 | 2.43 2.10", "Zr1 | -1.40 1.27 0.22 | 0.04 -0.02 0.02 | 0.00 0.01 | 2.73 2.72", "O1 | 0.36 0.10 0.49 | -0.04 0.07 0.04 | 0.00 0.01 | -1.27 -1.33", "O2 | -0.14 -2.37 -0.46 | -0.08 -0.04 -0.03 | 0.00 0.02 | -1.29 -1.34", "O3 | 0.76 -0.68 -2.02 | 0.01 0.00 -0.05 | 0.00 0.00 | -1.31 -1.34", "O4 | -0.21 2.76 -0.50 | -0.01 0.03 0.01 | 0.00 0.00 | -1.35 -1.36", "O5 | 2.11 -2.71 1.15 | 0.02 -0.07 0.07 | 0.00 0.01 | -1.38 -1.40", "O6 | 2.99 -0.24 -1.13 | 0.09 0.05 -0.07 | 0.00 0.01 | -1.38 -1.40", "O7 | -0.63 1.92 2.09 | -0.02 0.02 0.04 | 0.00 0.00 | -1.36 -1.36", "O8 | -2.05 -0.20 -1.17 | -0.01 0.00 0.00 | 0.00 0.00 | -1.40 -1.41", "O9 | -2.96 2.39 1.21 | -0.01 0.00 0.01 | 0.00 0.00 | -1.40 -1.41", "O10 | -2.53 2.32 -1.40 | 0.00 0.00 -0.01 | 0.00 0.00 | -1.40 -1.41", "O11 | -2.49 -0.28 1.44 | -0.01 -0.01 0.00 | 0.00 0.00 | -1.41 -1.41", "O12 | 2.57 -2.87 -1.42 | 0.01 -0.01 0.00 | 0.00 0.01 | -1.39 -1.40", "Hf1 | 1.08 0.83 2.41 | -0.02 -0.01 -0.03 | 0.00 0.01 | 2.77 2.76", "Hf2 | -1.39 -3.90 0.24 | 0.00 0.01 -0.01 | 0.00 0.01 | 2.77 2.75", "Hf3 | 1.06 -4.32 2.40 | 0.01 0.00 0.00 | 0.00 0.00 | 2.77 2.77"]}, "curves_in_HSE06": {"columns": "x | Q in u½Å | the cell's energy in eV above its own minimum, of Ti_Hf–Zr_Hf(0) | of Ti_Hf–Zr_Hf(-1). Brackets mark a point that the curve leaves out, as one charge's electrons are changing their state there or before it, and a dash one that wasn't obtained.", "points": ["-1.61 | -2.49 | 2.630 | –", "-1.22 | -1.89 | 1.424 | –", "-0.83 | -1.28 | 0.621 | (2.656)", "-0.42 | -0.65 | 0.154 | 1.598", "0.00 | 0.00 | 0.000 | 0.764", "0.25 | 0.39 | 0.049 | 0.423", "0.50 | 0.77 | 0.191 | 0.186", "0.75 | 1.16 | 0.421 | 0.046", "1.00 | 1.54 | 0.731 | 0.000", "1.43 | 2.21 | 1.455 | 0.136", "1.91 | 2.95 | 2.511 | 0.596", "2.41 | 3.71 | 3.866 | 1.399", "2.92 | 4.50 | 5.584 | 2.603"]}, "host_crystal": {"primitive_cell_Å": ["5.1136 0.0000 -0.0068", "0.0000 5.1816 0.0000", "-0.8647 0.0000 5.2237"], "supercell_matrix": [[-1, 2, -1], [1, 2, 1], [2, -1, -1]], "nearest_image_Å": 12.4, "means_over_directions_in_r²SCAN": {"optical_permittivity": 4.55, "static_permittivity": 17.6, "mean_longitudinal_optical_phonon_meV": 83}, "masses_of_one_band_and_valley_in_HSE06": {"electron": {"density_of_states": 1.6, "harmonic_mean": 1.3}, "hole": {"density_of_states": 3.1, "harmonic_mean": 2.7}}}, "run_times": ["HSE06 relaxation and search for lower electronic states in our DFT code, 3 runs (144 atoms): 31 to 52 s each on one H100.", "HSE06 in our DFT code: both charges' relaxations, the points of both curves, and the searches for lower electronic states (144 atoms): 318 s on one H100.", "HSE06 relaxation of the perfect supercell, and band edges in the primitive cell, in our DFT code (144 atoms): 19 s on one H200.", "HSE06 electron–phonon couplings with the band edges in our DFT code (144 atoms): 201 s on one H100.", "DD-r²SCAN in our DFT code: both charges' relaxations, the points of both curves, and the searches for lower electronic states (144 atoms): 418 s on one H100.", "DD-r²SCAN relaxation of the perfect supercell, and band edges in the primitive cell, in our DFT code (144 atoms): 17 s on one H200.", "HISS in our DFT code: both charges' relaxations, the points of both curves, and the searches for lower electronic states (144 atoms): 417 s on one H100.", "HISS relaxation of the perfect supercell, and band edges in the primitive cell, in our DFT code (144 atoms): 49 s on one H200.", "r²SCAN in our DFT code: both charges' relaxations, the points of both curves, and the searches for lower electronic states (144 atoms): 1,460 s on 32 vCPUs (AMD EPYC 9755).", "r²SCAN relaxation of the perfect supercell, and band edges in the primitive cell, in our DFT code (144 atoms): 20 s on 32 vCPUs (AMD EPYC)."]}